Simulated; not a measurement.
{"formula": "Al", "space_group": "P6_3/mmc", "property": "electron–phonon coupling and superconductivity", "method": {"name": "Harmonic phonons and their coupling to the electrons by linear response in r²SCAN, without spin–orbit coupling, and then the isotropic Eliashberg equations, with an assumed μ* of 0.13, the conventional value (arXiv:cond-mat/9604124), which we take at the phonons' root mean square energy", "program": "dft", "known_error": "In our tests on 39 superconductors it gave 0.3 to 5.5 times the measured transition temperature, and typically 1.3 times, on 20 its λ was typically 1.5 times the value inferred from experiment, and a few metals that hardly superconduct, or don't, got transitions of up to 12 K."}, "notes": ["The mesh of phonons stands for a supercell 14 Å wide. The electrons' smearing of 0.4 eV, with which the phonons were calculated, can hide a weak charge-density wave. For the sums over the Fermi surface, the phonons and their coupling were interpolated onto a much denser mesh.", "Our own script gets the gap at 0 K, which is Δ and not 2Δ, from the isotropic transition by Mitrović's fit, the coherence length from that gap, and the penetration depth from λ and the plasma energy, as means over directions for a crystal without defects."], "caution": "Some of these results are doubtful; see the notes after them.", "structure": {"cell": {"a": 2.818, "c": 4.658}, "sites": [["Al", "2c", "1/3", "2/3", 0.25]], "relaxed_in": "r²SCAN", "starting_structure": "a calculated one from the Materials Cloud three-dimensional crystals database, as copied in the data set Massive Atomic Diversity"}, "values": {"electron_phonon_coupling_lambda": 0.44, "three_lowest_branches_share_of_lambda_percent": 43, "most_strongly_coupled_share_of_the_zone_that_gives_half_of_lambda_percent": 38, "superconducting_temperature_K": 0.79, "superconducting_temperature_at_other_mu_star_K": {"0.10": 1.7, "0.16": 0.31}, "superconducting_temperature_anisotropic_K": 0.83, "superconducting_temperature_by_mcmillans_formula_K": 0.95, "superconducting_temperature_by_allen_and_dynes_formula_K": 0.96, "superconducting_gap_meV": 0.12, "london_penetration_depth_nm": 19, "coherence_length_nm": 1900, "sommerfeld_coefficient_with_phonon_enhancement_mJ_per_K2_per_mol_of_formula_units": 1.3, "states_of_both_spins_at_fermi_level_per_eV_per_atom": 0.39, "plasma_energy_eV": 12.7, "root_mean_square_fermi_speed_1e6_m_per_s": 1.61, "coupling_weighted_logarithmic_mean_phonon_energy_meV": 24, "coupling_weighted_root_mean_square_phonon_energy_meV": 29, "lambda_times_mean_square_phonon_energy_meV2": 370, "phonon_energy_below_which_half_of_lambda_lies_meV": 28, "highest_phonon_energy_meV": 42}, "measured": ["Measured on Al (face-centered cubic, Fm-3m): Sommerfeld coefficient 1.35 mJ/(K²·mol of atoms).", "Measured on Al (phase not stated): Sommerfeld coefficient 1.35 mJ/(K²·mol of atoms) (printed for a 27 g block, i.e. one mole).", "Measured on Al (phase not stated): Sommerfeld coefficient 1.35 mJ/(K²·mol of atoms) (low temperature, low-temperature heat capacity).", "Measured on Al (Fm-3m): electron–phonon coupling constant 0.4.", "Measured on Al (phase not stated): electron–phonon coupling constant 0.38 (by McMillan's formula, from Tc and Debye temperature, mu* = 0.1).", "Measured on Al (Fm-3m): plasma energy 14.8 eV.", "Measured on Al (Fm-3m): plasma energy 12.3 eV (Drude fit to optical data).", "Measured on Al (Fm-3m): plasma energy 14.76 eV (Drude fit to measurements, epsilon infinity taken as 1).", "Measured on Al (phase not stated): superconducting temperature 1.2 K (ordinary crystalline material).", "Measured on Al (cubic, Fm-3m): superconducting temperature 1.18 K.", "Measured on Al (Fm-3m): superconducting temperature 1.175 K (pure bulk)."], "ground_state": {"method": "r²SCAN", "program": "dft", "energy_above_hull_meV_per_atom": 39, "magnetic_order": "none"}, "notes_on_the_results": {"notes": ["The anisotropic transition temperature is from equations that let the gap vary over the Fermi surface, and follow the density of states away from the Fermi level. At a quarter of that temperature, the middle 90% of the states at the Fermi level have gaps of 0.108 to 0.144 meV, a spread of 29% of their mean. With a transition under 1 K, that spread is unsure, and isn't among the values.", "With an eighth of the points on the mesh for the Fermi surface, λ comes out within 1%, and the transition within 0.1 K. The full mesh's density of states is within 3% of the converged one. The phonons' own mesh wasn't refined. The phonons were calculated directly at none of the wavevectors that would double the primitive cell, so an instability there could be missed.", "The remaining notes are on the crystal's structure and ground state.", "Another structure of this formula, a measured one (COD 9012002) in space group Fm-3m, lies 38 meV per atom below the crystal."]}, "run_times": {"this_property": ["r²SCAN single point (2 atoms, 320 k-points): 5 s on 4 vCPUs (Intel Xeon).", "r²SCAN relaxation, 2 runs (2 atoms, 4 steps): 12 s (3,564 k-points) and 17 s (7,406 k-points) on 4 vCPUs (Intel Xeon).", "r²SCAN DFPT electron–phonon coupling with its ground state, Boltzmann resistivity and Eliashberg equations (2 atoms, 2,025 k-points, 75-point q-mesh, 75,000-point fine k- and q-mesh): 48 min on 16 vCPUs (Intel Xeon).", "Together these used 13 vCPU-hours."]}}